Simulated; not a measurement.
{"formula": "TlCrSnS4", "space_group": "Pm", "property": "refractive index and optical absorption", "method": {"name": "r²SCAN+rVV10 by independent particles, moved to HSE06's gap, without excitons, local fields, phonons or spin–orbit coupling", "program": "dft", "known_error": "We have no test on magnets, and in our tests on 54 other crystals with direct gaps over 1.2 eV, it missed the refractive index measured below the gap by 3% on average."}, "notes": ["In a magnet one shift for all transitions is crude, and those within an ion's own shell, which colour many such crystals, are missing. If p, d or f levels of Tl form a band edge, spin–orbit coupling mixes them, which can brighten a weak or forbidden transition, though not one that parity forbids, and can shrink the spread between polarisations.", "HSE06 can open a false gap in a magnetic chalcogenide, pnictide or intermetallic compound of V, Cr, Fe, Co or Ni that is really a metal, or make a real gap far too wide: in one of our tests three times the measured one.", "The onsets share the error of HSE06's gap. In our tests on 44 magnetic insulators of 3d metals, HSE06 missed the measured gap, mostly an edge of absorption, by 0.7 eV on average, and was usually too wide.", "The remaining notes are on the crystal's structure and ground state.", "Without a U, the gap in r²SCAN+rVV10 of a compound with moments on an open d shell can be several times too narrow.", "r²SCAN+rVV10 can choose the wrong magnetic order, or give one to a crystal that really has none."], "caution": "Some of these results are doubtful; see the notes after them.", "values": {"refractive_index_at_long_wavelengths": 2.72, "electronic_permittivity": 7.4, "refractive_index_at_589_nm": 3.09, "refractive_index_at_589_nm_by_polarisation": {"at 51° from a": 2.98, "at 35° from c": 3.14, "along b": 3.14}, "birefringence_at_long_wavelengths": 0.096, "birefringence_at_589_nm": 0.158, "abbe_number": null, "onset_of_direct_absorption_at_1_per_μm_eV": 2.27, "onset_above_band_gap_eV": 1.04, "onset_of_direct_absorption_at_10_per_μm_eV": 2.6, "direct_absorption_at_589_nm_per_μm": 0.018, "efficiency_of_an_ideal_solar_cell_0.5_μm_thick_by_direct_absorption_percent": 8.0}, "structure": {"cell": {"a": 6.209, "b": 3.627, "c": 7.841, "beta": 106.19}, "sites": [["Tl", "1a", 0, 0, 0], ["Cr", "1a", 0.15, 0, 0.5084], ["Sn", "1b", 0.6511, 0.5, 0.505], ["S", "1a", 0.5353, 0, 0.6933], ["S", "1a", 0.7659, 0, 0.3182], ["S", "1b", 0.0616, 0.5, 0.685], ["S", "1b", 0.2409, 0.5, 0.331]], "relaxed_in": "r²SCAN+rVV10", "starting_structure": "a calculated one, made by putting other elements into a structure from the Materials Project or the Crystallography Open Database and relaxing it with the learned potential PET-OMat"}, "ground_state": {"method": "r²SCAN+rVV10", "program": "dft", "energy_above_hull_meV_per_atom": 0, "magnetic_order": "antiferromagnetic"}, "notes_on_the_results": {"notes": ["Every transition is moved up by 0.56 eV, which makes the least direct gap 2.07 eV, as in HSE06. The band gap in HSE06 is 1.23 eV, and without phonons nothing is absorbed between the two.", "The transition across r²SCAN+rVV10's least direct gap is forbidden or nearly so: its Kane energy 2|p|²/m is under 0.01 eV. The first transition at that point whose mean Kane energy is 1 eV or more lies 2.28 eV higher.", "Some polarisation reaches 1 per μm at 2.24 eV, and at 2.42 eV all of them do, a spread of 0.18 eV. The first polarisation lies at 22° from c and the last at 37° from a, 89° apart.", "Up to 9 eV, the mean ε₂, smoothed by 0.1 eV, has peaks of 9.7 at 4.8 eV and 8.5 at 6.4 eV.", "Light of 589 nm lies above the direct gap, so the index there is the real part of a complex one, which we haven't tested and which can change fast with the wavelength. The mean index rises by 0.4695 from 656 to 486 nm, for an Abbe number of 4.5, which doesn't count, since the crystal absorbs at or near those wavelengths.", "Sunlight (AM1.5G) offers 38.3 mA/cm² above the band gap of 1.23 eV, of which a film 500 nm thick on a mirror, with no reflection at its front, absorbs 9.6 by direct transitions. With only the radiative loss of a perfect absorber with that gap, a film's efficiency would be 8.0%. With so indirect a gap a real film also absorbs with a phonon's help, as silicon does, and could be far more efficient."]}, "run_times": {"this_property": ["HSE06 single point with band energies (14 atoms, 30 k-points, bands at 6 k-points, spin-polarised): 28 s on 16 vCPUs (AMD EPYC).", "PBEsol+U single point (14 atoms, 8 k-points, spin-polarised): 8 s on 4 vCPUs (Intel Xeon).", "HSE06 single point (14 atoms, 30 k-points, spin-polarised): 16 s on 16 vCPUs (AMD EPYC).", "r²SCAN+rVV10 single point with independent-particle optics (14 atoms, 120 k-points, 60-point k-mesh for the optics, 138 bands, k·p interpolation between the k-points, spin-polarised): 48 s on 16 vCPUs (Intel Xeon).", "r²SCAN+rVV10 single point with independent-particle optics (14 atoms, 120 k-points, 1 k-point for the optics, 35 empty bands, spin-polarised): 48 s on 16 vCPUs (Intel Xeon).", "Together these used 38 vCPU-minutes."]}}